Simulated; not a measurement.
{"material": "amorphous Si₆₄N₃₆ at 2.362 g/cm³", "family": "covalent amorphous films", "design": {"base": "Si", "second": "N", "second_percent": 36, "third": null, "third_percent": 0, "fourth": null, "fourth_percent": 0, "packing": 88}, "nominal_atomic_percent": {"N": 36.0, "Si": 64.0}, "method": "Learned potentials (NEPs) cooled 6 melts of about 100 atoms (starting temperature 3100 to 3500 K) at 5.8 to 23 K/ps, at the design's density. Of several coolings of each, the amorphous one of lowest energy was annealed by the learned potential PET-MAD. The amorphous ones were 6 from NEP89. r²SCAN+rVV10 then relaxed each glass's atoms at 0 K. Springs hindered gas molecules from forming while it was hot, and where there is Si they also hinder any O from bonding to C or H. The density is an input. So fast a quench leaves far more dangling bonds than a real film has, and the composition may really crystallise or unmix. VASP then calculated the cells in r²SCAN+rVV10 at one k-point, without spin. A cell counts as relaxed if no force is over 0.15 eV/Å. A learned potential proposes how the ions follow a strain or a field, and directions in which it slides are pinned. That can leave one cell's modulus a fifth too high. The moduli are Voigt's averages, an upper bound. Neighbours are counted within 0.4 Å of the sum of their covalent radii but not across four-membered rings, and their means are over the atoms other than hydrogen. The mean bond length averages each kind of bond's median, and leaves out bonds to hydrogen. The formation energy is from the elements' crystals and molecules, whose runs had their own cutoff and k-meshes, with no correction. The electrons' responses are plain r²SCAN's. The spectrum is of independent electrons on a finer mesh, with the empty bands raised by HSE06's shift. The index is at 633 nm, from ε∞ in a finite field, with that spectrum's dispersion. A defect's absorption can pull a cell's index below √ε∞.", "check_against_measurements": {"summary": "Against measurements on deposited films, at their measured densities, this method's mean error, and its root-mean-square error in a change, were: Young's modulus 15% high and 31% (9 cases, and 4 with no value); index 31% high and 76% (10 cases, and 7 with no value); dielectric constant κ 4% low and 23% (13 cases, and 1 with no value). Over amorphous materials of all sorts, they were 1% high and 2% for 50 bond lengths, and 1% high and 13% for 53 coordination numbers. The index did no better than predicting no change. No formation energy or thermal conductivity was compared.", "properties": {"Young's modulus": {"bar": "missed, with an error in a change of 31%, against a bar of 22% and 143% for predicting no change", "least_change_taken_as_resolved": "37%"}, "dielectric constant κ": {"bar": "missed, with an error in a change of 23%, against a bar of 15% and 40% for predicting no change", "least_change_taken_as_resolved": "27%"}, "mean bond length": {"bar": "missed, with an error in a change of 2.7% among films, against a bar of 2% and 22% for predicting no change", "least_change_taken_as_resolved": "4%"}, "mean coordination number": {"bar": "missed, with an error in a change of 13% (15% among films), against a bar of 10% and 69% for predicting no change", "least_change_taken_as_resolved": "17%"}}, "failed": {"refractive index": "an error in a change of 76%, against a bar of 3.5% and 18% for predicting no change"}}, "density_g_per_cm3": {"mean": 2.362, "standard_error": 0.0, "cells": 6}, "youngs_modulus_gpa": {"mean": 146.792, "standard_error": 2.995, "cells": 6}, "refractive_index": {"mean": 3.153, "standard_error": 0.036, "cells": 2}, "static_dielectric_constant": {"mean": 10.853, "standard_error": 0.428, "cells": 2}, "mean_coordination": {"mean": 3.56, "standard_error": 0.021, "cells": 6}, "mean_bond_length_angstrom": {"mean": 2.017, "standard_error": 0.003, "cells": 6}, "formation_energy_ev_per_atom": {"mean": -0.489, "standard_error": 0.01, "cells": 6}, "pressure_gpa": {"mean": -5.901, "standard_error": 0.653, "cells": 6}, "reuss_lower_bound_on_youngs_modulus_gpa": 142.331, "neighbours": {"N": {"Si": {"number": 3.0, "median_distance_angstrom": 1.767}}, "Si": {"N": {"number": 1.688, "median_distance_angstrom": 1.767}, "Si": {"number": 2.188, "median_distance_angstrom": 2.403}}}, "notes_on_the_results": {"remarks": ["Cell 1 gave no response to a field. Its gap in r²SCAN is under 0.25 eV, which is too narrow for a finite field.", "Cell 3 gave no response to a field. Its ε∞ was very uneven or far too large, as a level in the gap can make it, and is left out.", "The cells that count have small voids, as 2% of their volume lies over 2.5 Å from any atom.", "HSE06's highest filled and lowest empty levels at Γ, which may be a defect's, lie 0.32, 1.43, 0.63, 0.80 eV apart in the cells. It puts the six levels on each side of the gap 0.44 eV further apart, on average, than r²SCAN does.", "The cells' own indices are 3.118, 3.189.", "These cells' mean spectrum absorbs at the index's wavelength (α is about 70,000 cm⁻¹), so that figure is the real part."]}, "run_times": ["melt and quenches on learned NEPs in LAMMPS, and an anneal on PET-MAD-S 1.6, 6 runs (100 atoms): 4,625 to 4,696 s each on 4 vCPUs (AMD EPYC).", "r²SCAN+rVV10 relaxation in VASP, 6 runs (100 atoms): 358 to 755 s each on 16 vCPUs (AMD EPYC, Intel Xeon).", "r²SCAN response to a field in VASP, with no result: 69 s on 16 vCPUs (AMD EPYC).", "r²SCAN+rVV10 elastic constants in VASP, 6 runs (100 atoms): 1,172 to 1,982 s each on 16 vCPUs (AMD EPYC, Intel Xeon).", "HSE06 levels in VASP, 4 runs (100 atoms): 74 to 850 s each on 16 vCPUs (AMD EPYC).", "r²SCAN optical spectrum in VASP, 4 runs (100 atoms): 450 to 823 s each on 16 vCPUs (AMD EPYC).", "r²SCAN response to a field in VASP, 3 runs (100 atoms): 1,737 to 2,135 s each on 16 vCPUs (AMD EPYC).", "r²SCAN response to a field in VASP (again, by damped steps, as the Born charges had missed their sum rule), 2 runs (100 atoms): 2,295 to 3,879 s each on 16 vCPUs (AMD EPYC, Intel Xeon).", "r²SCAN+rVV10 force constants in VASP, 2 runs (100 atoms): 673 to 826 s each on 16 vCPUs (AMD EPYC).", "r²SCAN+rVV10 force constants in VASP, with no result: 358 s on 16 vCPUs (Intel Xeon)."]}